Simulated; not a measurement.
{"formula": "SrPtCl6", "space_group": "R-3m", "property": "spin–orbit splittings at the band edges", "method": {"name": "r²SCAN with spin–orbit coupling", "program": "dft", "known_error": "In our tests on 11 semiconductors with no atom heavier than tellurium, r²SCAN's split-off energies were typically 5% under the measured ones (in Carrier and Wei, arXiv:cond-mat/0403409), while its gaps are usually too narrow, and its spin splittings have had only one test against measurement (Sakano et al., arXiv:1205.3005)."}, "notes": ["The bands, and so the gap, were made self-consistent with spin–orbit coupling, with no atom moved.", "The crystal has an inversion, which with time reversal keeps every level twofold, so no band's spins are split.", "Coordinates of k are in the reciprocal axes of the conventional cell.", "The remaining notes are on the crystal's structure and ground state.", "In our tests on compounds of Rh, Ir, Pd, Pt or Au with oxygen or a halogen, the gap in r²SCAN+rVV10 was typically 30 to 50% narrower than HSE06's, which may itself be too wide."], "caution": "The crystal's structure or ground state is in some doubt; see the notes after the results.", "structure": {"cell": {"a": 9.554, "c": 7.639}, "sites": [["Sr", "3a", 0, 0, 0], ["Pt", "3b", 0, 0, 0.5], ["Cl", "18h", 0.1125, 0.8875, 0.6815]], "relaxed_in": "r²SCAN+rVV10", "starting_structure": "a calculated one, made by putting other elements into a structure from the Materials Project or the Crystallography Open Database and relaxing it with the learned potential PET-OMat"}, "values": {"r²SCAN_gap_without_the_coupling_eV": 1.81, "r²SCAN_gap_with_the_coupling_eV": 1.75, "valence_top_at": "zone-boundary point k = (0, 1, 0.5)", "conduction_bottom_at": "Γ", "valence_spin_splitting_meV": 0, "valence_spin_splitting_coefficient_α_eV_Å": 0, "conduction_spin_splitting_meV": 0, "conduction_spin_splitting_coefficient_α_eV_Å": 0}, "ground_state": {"method": "r²SCAN+rVV10", "program": "dft", "energy_above_hull_meV_per_atom": 68, "magnetic_order": "none"}, "notes_on_the_results": {"notes": ["Without the coupling, neither edge is a threefold level that lies clear of the other bands, so no split-off energy is given.", "The remaining notes are on the crystal's structure and ground state.", "The crystal's relaxation moved far from the starting structure.", "The crystal lies 68 meV per atom above another structure of this formula, one from Alexandria in space group C2/c."]}, "run_times": {"this_property": ["r²SCAN single point, 2 runs (8 atoms): 5 s (6×6×6 k-mesh) and 8 s (54 k-points) on 4 vCPUs (Intel Xeon).", "r²SCAN single point with band energies, 2 runs (8 atoms, 54 k-points): 15 s (bands at 38 k-points) and 19 s (bands at 62 k-points) on 4 vCPUs (Intel Xeon).", "r²SCAN+SOC single point with band energies (8 atoms, 54 k-points, with a search for the band edges over many further k-points): 17 s on 16 vCPUs (Intel Xeon).", "Together these used 7.7 vCPU-minutes."]}}